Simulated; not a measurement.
{"title": "The residual resistivity of Al3Ti (D022) with Ti on sites of Al, 3.1 for each 100 of all its sites, which is 4% of its Al sites", "composition, at.%": {"Ti": 28.1, "Al": 71.9}, "the perfect crystal": "Al3Ti (D022), I4/mmm (139)", "series": ["The residual resistivity of Al3Ti (D022) with Ti on sites of Al", "The residual resistivity of Al3Ti (D022) with defects, about 3 for each 100 of all the crystal's sites", "The residual resistivity of aluminides with the other element on sites of Al, about 3 for each 100 of all the crystal's sites"], "method": "The Kubo–Greenwood formula, summed by our own script on the levels and velocities of plane-wave PAW DFT in VASP 6.6.1, in PBEsol, r²SCAN and LDA, all on structures that PBEsol relaxed at 400 eV on 2×2×2 k-points. Each method has one self-consistent run on each cell, on 8 other inequivalent k-points, at 400 eV, with a Gaussian smearing of 0.1 eV and the PBE PAW datasets Al and Ti_pv. The moments are collinear and began parallel, but were free to turn over, and no other magnetic order was tried. Each spin's resistivity is fitted alone, and the two are combined in parallel, as if no spin flipped. PBEsol comes first, since r²SCAN tends to overestimate metals' moments. Since weak moments are easily lost, each run's charge first settled without spin, and moments of 1.2 μB on each Ti then had 20 steps of plain mixing, before Pulay's. The atoms' relaxation had no spin. The perfect crystal was run without spin. A periodic cell conducts perfectly by itself, so each one's conductivity, as a mean over directions, was summed with an added scattering rate η of 0.1 to 0.5 eV (a Lorentzian's half width), and fitted to 1/(ρ + aη) + cη. The result is the cells' mean ρ, and the extrapolation is our own. The atoms are at rest, so it leaves out phonons, as well as grain boundaries, surfaces, spin–orbit coupling and localisation beyond the cell.", "structures found by": "Three supercells of different shapes each had 48 Ti and 144 Al sites. In each, 6 random Al atoms were replaced by Ti. Each cell was shaken and relaxed on the learned potential PET-MAD, and PBEsol then relaxed its atoms and its cell. The disorder is frozen in, and wasn't annealed. We didn't calculate whether the crystal would hold so much, or would hold it in this form, so a real film may instead have other defects, clusters or a second phase.", "our tests": "We compared about 680 of our results with about 3 defects for each 100 sites, in PBEsol, with the dilute limit by another method and program, which they needn't match exactly. In hosts with ample carriers, about 530 defects with no spin gave a median of 0.99 times that limit, with four fifths between 0.78 and 1.22 times, and all between 0.3 and 2.5. Another 70 weak scatterers, whose limit is under 5 µΩ·cm, gave 0.8 to 2.3 times, and 34 that were run with spin 0.2 to 1.9. In semimetals and other hosts with few carriers, 46 gave 0.1 to 3.3 times. That leaves out the cases that we call unresolved and ten whose guests lay in another place, and no larger amount was compared. The functionals share these errors, so their spread is no bound on them.", "lab check": "This method narrowly passed its lab check on crystals. r²SCAN (or PBEsol, for three with moments) was off by a factor of 1.32 on average, where our limit for passing is 1.35, against the measured residual resistivities of 21 crystals with 2 to 26% of vacancies or solutes. It gave 0.6 to 1.3 times the measured value, but 3.5 times for one nitride whose perfect crystal is unstable. It put in the right order all ten pairs that differ only in amount, and whose measured values differ by over 20%. None had interstitials or exchanged atoms, and none was of NiAl, TiN, Ru, Mo, Rh or Ir.", "doubts": ["Its moments began parallel, and its electrons' spins never flip. Unaligned moments or spin–orbit coupling could raise the value. r²SCAN tends to overestimate metals' moments."], "results": {"PBEsol": {"the residual resistivity, in µΩ·cm": 76.9, "the same from each cell alone, µΩ·cm": [83.8, 84.5, 62.2], "the same from η of 0.2 to 0.6 eV, µΩ·cm": 86.6, "the same for each spin alone, along the starting moments and against them, as a mean over the cells with spin, µΩ·cm": [150, 150], "the same for the perfect crystal, which should give zero, µΩ·cm": 2.6, "states at the Fermi level, per eV and atom": 0.5, "the perfect crystal's states there": 0.42, "mean and largest size of an atom's moment, μB": [0.0, 0.04], "each cell's net moment and the sum of its atoms' moments' sizes, μB": [[0.0, 0.0], [0.0, 0.0], [0.0, 0.0]]}, "r²SCAN": {"the residual resistivity, in µΩ·cm": 70.8, "the same from each cell alone, µΩ·cm": [76.7, 77.9, 57.8], "the same from η of 0.2 to 0.6 eV, µΩ·cm": 80.0, "the same for each spin alone, along the starting moments and against them, as a mean over the cells with spin, µΩ·cm": [140, 140], "the same for the perfect crystal, which should give zero, µΩ·cm": 2.1, "states at the Fermi level, per eV and atom": 0.44, "the perfect crystal's states there": 0.4, "mean and largest size of an atom's moment, μB": [0.02, 0.59], "each cell's net moment and the sum of its atoms' moments' sizes, μB": [[2.9, 3.5], [2.6, 3.0], [4.0, 4.7]]}, "LDA": {"the residual resistivity, in µΩ·cm": 79.0, "the same from each cell alone, µΩ·cm": [86.2, 86.6, 64.3], "the same from η of 0.2 to 0.6 eV, µΩ·cm": 88.7, "the same for each spin alone, along the starting moments and against them, as a mean over the cells with spin, µΩ·cm": [160, 160], "the same for the perfect crystal, which should give zero, µΩ·cm": 2.7, "states at the Fermi level, per eV and atom": 0.51, "the perfect crystal's states there": 0.43, "mean and largest size of an atom's moment, μB": [0.0, 0.0], "each cell's net moment and the sum of its atoms' moments' sizes, μB": [[0.0, 0.0], [0.0, 0.0], [0.0, 0.0]]}}, "the methods' range, as % of their mean": 11, "the resistivity over the number of defects for each 100 of all the sites, µΩ·cm": {"PBEsol": 25, "r²SCAN": 23, "LDA": 25}, "each element's rough share of the states at the Fermi level within the atoms' spheres, in PBEsol, %": {"Ti": 91, "Al": 9}, "the relaxed cells, in PBEsol": {"density, g/cm³": 3.49, "the perfect crystal's density, g/cm³": 3.43, "swelling over the perfect crystal with as many sites, % by volume (unsure by 0.5 points or more)": 0.5, "the largest principal strain of any cell against the perfect crystal, at equal volumes, % (unsure by up to 2 points)": 0.5, "rms move of the atoms from their sites, Å": 0.03, "shortest and typical distance from an atom of the first element to the nearest of the second, Å": {"Ti–Ti": [2.7, 3.32], "Ti–Al": [2.66, 2.7], "Al–Al": [2.68, 2.7]}}, "the first cell": {"vectors, Å": [[-7.665, 7.672, -8.527], [3.835, 11.501, 8.519], [11.499, 3.84, -8.525]], "atoms, Å": [["Al", 3.82, 11.52, -12.81], ["Al", 3.83, 13.42, -14.92], ["Al", -5.75, 7.67, -6.38], ["Al", -1.94, 9.61, -8.54], ["Al", 5.72, 3.84, -2.13], ["Al", -0.01, 9.63, -10.67], ["Al", -3.81, 7.69, -4.27], ["Al", -3.84, 9.6, -6.4], ["Al", -1.93, 7.7, -6.41], ["Al", 9.61, 9.63, -8.55], ["Al", -1.9, 7.69, -2.15], ["Al", 0.0, 5.77, -2.15], ["Al", 0.01, 7.7, -4.29], ["Al", 0.0, 9.62, -6.41], ["Al", 1.92, 7.69, -6.44], ["Al", 1.92, 9.63, -8.54], ["Al", 1.92, 11.52, -10.65], ["Al", 3.85, 9.63, -10.67], ["Al", 3.85, 15.34, -12.8], ["Al", 11.5, 9.6, -6.41], ["Al", 1.91, 3.83, 2.12], ["Al", 1.91, 5.75, -0.01], ["Al", 1.92, 7.68, -2.15], ["Al", 3.82, 5.74, -2.15], ["Al", 3.82, 7.68, -4.3], ["Al", 3.85, 9.62, -6.41], ["Al", 5.75, 7.67, -6.41], ["Al", 5.77, 9.63, -8.56], ["Al", 5.77, 11.53, -10.65], ["Al", 7.7, 9.63, -10.68], ["Al", -3.84, 11.51, -4.27], ["Al", 3.81, 5.74, 2.12], ["Al", -1.93, 11.52, -6.41], ["Al", 5.73, 5.75, 0.01], ["Al", 5.74, 7.67, -2.16], ["Al", 7.65, 5.73, -2.14], ["Al", 7.66, 7.68, -4.28], ["Al", 7.67, 9.6, -6.41], ["Al", 9.6, 7.67, -6.42], ["Al", 1.92, 13.42, -8.52], ["Al", 9.58, 7.67, -2.14], ["Al", 3.84, 13.42, -10.66], ["Al", -1.9, 9.6, 0.0], ["Al", -1.91, 11.51, -2.14], ["Al", 0.01, 9.6, -2.14], ["Al", 0.02, 11.51, -4.28], ["Al", 0.01, 13.42, -6.4], ["Al", 1.92, 11.52, -6.4], ["Al", 11.49, 11.49, -4.26], ["Al", 0.0, 9.58, 2.13], ["Al", 1.92, 7.66, 2.13], ["Al", 1.91, 9.6, 0.0], ["Al", 1.92, 11.5, -2.14], ["Al", 3.84, 9.59, -2.14], ["Al", 3.85, 11.51, -4.27], ["Al", 3.84, 13.43, -6.39], ["Al", 5.76, 11.52, -6.4], ["Al", 5.76, 13.44, -8.52], ["Al", 5.76, 15.34, -10.66], ["Al", 7.68, 13.44, -10.66], ["Al", 5.76, 17.24, -8.52], ["Al", 5.75, 19.15, -10.65], ["Al", -3.83, 13.42, -2.14], ["Al", 3.83, 7.65, 4.24], ["Al", 3.82, 9.58, 2.13], ["Al", 5.74, 9.57, 0.02], ["Al", 5.75, 11.5, -2.13], ["Al", 7.65, 9.58, -2.14], ["Al", 7.66, 11.5, -4.26], ["Al", 7.68, 13.43, -6.38], ["Al", 9.59, 11.51, -6.4], ["Al", 0.0, 15.34, -4.29], ["Al", 0.0, 17.25, -6.39], ["Al", 1.92, 15.34, -6.38], ["Al", 1.91, 17.25, -8.53], ["Al", 9.59, 11.48, -2.13], ["Al", 3.83, 17.24, -10.66], ["Al", -1.9, 13.42, 0.0], ["Al", -1.91, 15.33, -2.13], ["Al", 0.0, 13.43, -2.15], ["Al", 11.51, 15.33, -4.23], ["Al", 0.01, 13.43, 2.13], ["Al", 1.9, 11.48, 2.14], ["Al", 1.9, 13.41, 0.0], ["Al", 1.91, 15.33, -2.14], ["Al", 3.83, 13.41, -2.13], ["Al", 3.84, 15.34, -4.25], ["Al", 3.84, 17.25, -6.39], ["Al", 5.76, 15.34, -6.38], ["Al", 5.77, 21.06, -8.49], ["Al", 13.42, 15.32, -2.13], ["Al", -3.85, 17.22, -2.13], ["Al", 3.81, 11.48, 4.26], ["Al", 3.82, 13.4, 2.13], ["Al", 5.74, 11.48, 2.12], ["Al", 5.74, 13.4, 0.01], ["Al", 5.76, 15.32, -2.1], ["Al", 7.69, 13.4, -2.12], ["Al", 7.67, 15.33, -4.23], ["Al", 7.68, 17.26, -6.37], ["Al", 9.6, 15.33, -6.38], ["Al", -1.91, 17.23, 0.0], ["Al", 5.73, 11.49, 6.39], ["Al", -0.01, 17.24, -2.15], ["Al", 7.65, 11.49, 4.25], ["Al", 7.66, 13.4, 2.13], ["Al", 1.91, 19.16, -6.4], ["Al", 9.59, 13.39, 0.03], ["Al", 9.59, 15.32, -2.12], ["Al", 11.51, 13.39, -2.13], ["Al", 3.84, 19.17, -4.26], ["Al", 3.84, 21.04, -6.39], ["Al", 5.76, 19.16, -6.39], ["Al", 7.69, 7.69, -12.75], ["Al", -3.83, 5.75, -6.39], ["Al", 1.9, 15.34, 2.13], ["Al", 1.91, 17.26, -0.01], ["Al", 1.9, 19.19, -2.15], ["Al", 3.82, 17.26, -2.11], ["Al", 9.58, 5.74, -8.51], ["Al", -1.9, 3.86, -2.15], ["Al", -0.03, 1.92, -2.12], ["Al", 0.0, 3.85, -4.28], ["Al", -0.01, 5.77, -6.43], ["Al", 5.74, 15.32, 2.1], ["Al", 1.92, 7.69, -10.64], ["Al", 7.69, 17.26, -2.08], ["Al", 7.69, 19.18, -4.23], ["Al", 7.67, 21.08, -6.38], ["Al", 9.6, 19.18, -6.39], ["Al", 1.9, 1.92, 0.0], ["Al", 1.9, 3.84, -2.15], ["Al", 3.8, 1.93, -2.15], ["Al", 3.82, 3.83, -4.32], ["Al", 3.84, 5.75, -6.44], ["Al", 5.77, 5.76, -8.53], ["Al", 7.66, 3.84, -4.28], ["Al", 7.67, 5.77, -6.39], ["Ti", 7.67, 22.99, -8.51], ["Ti", 9.57, 13.41, 4.25], ["Ti", -3.85, 7.67, -8.54], ["Ti", -1.87, 5.8, -4.3], ["Ti", -0.04, 7.73, -8.55], ["Ti", 1.92, 9.59, -12.79], ["Ti", 0.01, 3.86, -0.01], ["Ti", 1.9, 5.77, -4.29], ["Ti", 3.86, 7.74, -8.55], ["Ti", 5.77, 9.61, -12.78], ["Ti", 3.8, 3.83, -0.01], ["Ti", 5.72, 5.75, -4.29], ["Ti", 7.68, 7.7, -8.58], ["Ti", 1.93, 13.43, -12.79], ["Ti", -1.91, 9.61, -4.28], ["Ti", 0.0, 11.5, -8.53], ["Ti", 0.01, 7.68, -0.01], ["Ti", 1.93, 9.59, -4.29], ["Ti", 3.84, 11.53, -8.51], ["Ti", 5.77, 13.43, -12.78], ["Ti", 13.4, 9.58, -4.26], ["Ti", 3.83, 7.67, 0.0], ["Ti", 5.74, 7.66, 2.12], ["Ti", 5.75, 9.58, -4.28], ["Ti", 7.69, 11.54, -8.52], ["Ti", 7.65, 7.66, 0.0], ["Ti", 9.58, 9.57, -4.28], ["Ti", -1.92, 13.43, -4.28], ["Ti", 0.0, 11.5, -0.01], ["Ti", 1.94, 13.42, -4.26], ["Ti", 3.83, 15.34, -8.52], ["Ti", 1.9, 9.56, 4.26], ["Ti", 3.82, 11.51, -0.01], ["Ti", 5.76, 13.43, -4.24], ["Ti", 7.68, 15.35, -8.52], ["Ti", -1.93, 17.24, -4.28], ["Ti", 7.66, 11.49, -0.01], ["Ti", 9.59, 13.4, -4.27], ["Ti", 3.84, 19.13, -8.54], ["Ti", 0.01, 15.34, -0.01], ["Ti", 1.94, 17.27, -4.25], ["Ti", 1.92, 13.41, 4.26], ["Ti", 3.79, 15.29, 0.0], ["Ti", 5.75, 17.26, -4.23], ["Ti", 5.73, 17.26, -0.01], ["Ti", 7.68, 19.15, -8.52], ["Ti", 5.71, 13.41, 4.25], ["Ti", 7.7, 15.28, 0.04], ["Ti", 5.8, 3.83, -6.38], ["Ti", 9.6, 17.27, -4.23], ["Ti", 5.79, 7.7, -10.65], ["Ti", 11.52, 17.27, -2.14], ["Ti", 11.52, 15.34, 0.02], ["Ti", 9.55, 3.83, -6.37]]}, "run_times": ["relaxations with the learned potential PET-MAD, and not DFT, 4 runs (192 atoms): 23 to 29 s each on 4 vCPUs (AMD EPYC, Intel Xeon).", "PBEsol relaxation, in VASP, 4 runs (192 atoms): 343 to 1,065 s each on 32 vCPUs (AMD EPYC, Intel Xeon).", "r²SCAN single point with optical matrix elements, in VASP, 6 runs (192 atoms): 886 to 8,127 s each on 32 vCPUs (AMD EPYC, Intel Xeon).", "PBEsol single point with optical matrix elements, in VASP, 6 runs (192 atoms): 822 to 4,377 s each on 32 vCPUs (AMD EPYC, Intel Xeon).", "LDA single point with optical matrix elements, in VASP, 6 runs (192 atoms): 709 to 4,751 s each on 32 vCPUs (AMD EPYC, Intel Xeon)."]}